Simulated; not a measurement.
{"formula": "Y8C3O", "space_group": "R-3m", "property": "surface energy and work function", "of": {"face": "(0 0 0 1)", "termination": "4 Y, with C3O at 1.36 Å beneath it as cut"}, "method": {"name": "r²SCAN+rVV10 on a slab", "program": "dft", "known_error": "In our r²SCAN tests, work functions were 0.2 eV too low on average and up to 0.7 (37 faces of 16 crystals), and five elements' mean surface energies within 21% of measurement; compounds' are untested."}, "notes": ["The surface stress is rough: in our test on one face of a metal, it went from 0.8 to 1.9 N/m with the mesh and the thickness.", "Layers, chains or molecules can stay where the learned potential left them, with forces under the limit, so the outer atoms' moves are unsure.", "The cut breaks no bond between nearest neighbours.", "The slab is bare and stoichiometric. A learned potential (PET-OMat) chose its cut and starting positions, from which r²SCAN+rVV10 relaxed it. A reconstruction may have been missed, and no other thickness was tried."], "values": {"surface_energy_J_per_m2": 1.13, "cleavage_energy_meV_per_A2": 140.8, "work_function_eV": 4.06, "tensile_surface_stress_averaged_over_directions_N_per_m": 1.1, "outer_atoms_move_out_from_slab_middle_A": {"Y": 0.0}}, "structure": {"cell": {"a": 7.144, "c": 17.939}, "sites": [["Y", "6c", 0, 0, 0.2438], ["Y", "18h", 0.1653, 0.8347, 0.0913], ["C", "9d", 0.5, 0, 0.5], ["O", "3b", 0, 0, 0.5]], "relaxed_in": "r²SCAN+rVV10", "starting_structure": "a calculated one from the Alexandria database", "slab": {"atoms": 24, "thickness_A": 12.0, "surface_cell": {"a": 7.14, "b": 7.14, "gamma": 120.0}}}, "ground_state": {"method": "r²SCAN+rVV10", "program": "dft", "energy_above_hull_meV_per_atom": 29, "magnetic_order": "none"}, "run_times": {"this_property": ["The learned potential PET-OMat, first guess at the structure, which DFT may not use (12 atoms): 8 s on 4 vCPUs (AMD EPYC).", "The learned potential PET-OMat, screening and relaxations of candidate slabs, 3 runs (at most 112 atoms): from 69 s (1 face) to 2.9 min (12 faces) on 16 vCPUs (AMD EPYC), summing to 5.3 min.", "r²SCAN+rVV10 relaxation in a fixed cell, 4 runs (cell with vacuum): from 31 s (24 atoms, 36 k-points, 6 steps) to 6.9 min (60 atoms, 18 k-points, 11 steps) on 16 vCPUs (Intel Xeon), summing to 16 min.", "r²SCAN+rVV10 single point, 7 runs: from 9 s (24 atoms, 64 k-points, cell with vacuum) to 5.1 min (60 atoms, 32 k-points, cell with vacuum) on 16 vCPUs, summing to 14 min.", "Together these used 9.4 vCPU-hours.", "These runs were for 4 cuts of its faces together."]}}